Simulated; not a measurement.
{"material": "amorphous SiO₂/largely crystalline HfO₂ with an oxide layer of 50% Cs and 50% Gd", "family": "dipole layers between amorphous silica and largely crystalline hafnia", "design": {"dopant": "Gd", "codopant": "Cs", "share": 50}, "added_cations_1e14_per_cm2": {"Cs": 3.63, "Gd": 3.63}, "method": "Learned potentials made this structure. NEP89 quenched the two films, and PET-MAD relaxed them, and then, with every mass set to 25 u, melted the middle of the stack at 5000 K, held it at 3200 K for 4.5 ps, cooled it to 1400 K in 9 ps and then to 100 K, and relaxed it. r²SCAN in VASP at 420 eV (PAW, Γ point, dipole correction) then relaxed it for up to 12 steps, towards 0.12 eV/Å. Atoms tagged 0 stayed where the potentials put them, and those tagged 2 moved as one body. A threshold shift is the vacuum step of a blank, which is the same stack with a layer of HfO₂, less this stack's. The learned potential is poor for open 4f shells, so it melted Y in place of Gd, and only the DFT relaxation tells the two apart. There Gd is trivalent, with its 4f electrons held in the core, so their levels are left out of the gap. Our DFT code has no PAW file of Eu, Gd or Yb with 4f in the core, so VASP calculated these cells. The undoped ones are our DFT code's.", "check_against_measurements": "This method missed its check: for six elements, differences between mean shifts were 0.32 V off, where 0.25 was allowed and predicting no change gives 0.44. That supports a large change's direction, and not its size. The other quantities are unchecked. No measured shift was compared for Cs. Measured with Gd alone, in other stacks: about −0.35 V from a cap of unknown dose, though +0.11 V without the gate's silicon overlayer (Caraveo-Frescas et al., Applied Physics Letters, 2012).", "limits": "There is no silicon channel, gate metal or fixed charge, and the layer was put at the interface by hand. The potentials have no explicit long-range electrostatics. PET-MAD's energies favour large dipoles more than r²SCAN's do, so it probably exaggerates differences between layers. The slab's free faces can set its gap. The melt's height is fixed by an assumed volume for each oxide, which the added thickness mostly repeats.", "note": "This is one small glass. Its step scatters from glass to glass by 0.6 to 1.2 V, depending on the layer, so only the mean of many is a prediction. A state's shares are of its weight inside VASP's PAW spheres, and another division would give other shares.", "zero_of_the_shifts": "The blank only adds HfO₂ to HfO₂, which should shift nothing, yet its vacuum step lies 0.26 ± 0.05 V from that of the stack with no layer, for an unknown cause. So the zero of these shifts is unsure by about that much, and those from the blank were mostly more negative than the measured ones.", "threshold_shift_of_all_cells_V": {"mean": -1.103, "standard_error": 0.09, "cells": 126, "mean_from_the_stack_with_no_layer": -0.842}, "r2SCAN": {"vacuum_step_hafnia_less_silica_eV": 0.281, "slab_gap_eV": 3.816, "highest_filled_state_shares": {"Si": 0.0, "O": 0.94, "Hf": 0.06, "Cs": 0.0, "Gd": 0.0}, "lowest_empty_state_shares": {"Si": 0.23, "O": 0.47, "Hf": 0.17, "Cs": 0.07, "Gd": 0.06}, "threshold_shift_V": -1.653, "largest_force_left_eV_per_angstrom": 0.97, "dopants": {"Cs": {"effective_coordination_number": 6.53, "oxygen_bond_angstrom": 3.149, "share_of_its_oxygens_on_Si": 0.46, "share_of_its_oxygens_on_Hf": 0.58}, "Gd": {"effective_coordination_number": 5.92, "oxygen_bond_angstrom": 2.304, "share_of_its_oxygens_on_Si": 0.19, "share_of_its_oxygens_on_Hf": 0.86}}, "Si_O_Si_bridges": 47, "oxygens_on_one_Si": 3, "O_O_bonds": 0}, "structure_from_the_learned_potentials": {"cell_angstrom": [10.5, 10.5, 30.0], "elements": "Si Si Si O Si O Si O O O O Si Si Si Si O O Si O Si Si O O Si O Si O O Si O O Si O Si O Si Si O Si Si Si O O O O O O O O Si O O O O Si O O O O O O O O O O O O O O O O O O Hf Hf O O O O O O O O O Hf O O O O O O O O Hf O O O Hf O Hf O O Hf O Hf Hf Hf O O O Hf O O Hf Hf O O Hf O O Hf Hf O O O Hf Hf O O Hf Hf O Hf O O O O Hf Hf O O Hf O O O Cs O Gd O O Cs Gd O Cs Gd O Gd O Cs O", "tags": "1011110001110111010111011010011010000100011100000101010010010000010101112111121121112221222121112212112211222222221122221121211112112121121212211111111111111111", "positions_angstrom": [[2.812, 7.093, 11.646], [4.583, 10.281, 6.311], [5.636, 6.153, 11.296], [9.445, 2.372, 12.05], [0.74, 9.317, 11.75], [8.408, 3.953, 10.258], [7.96, 3.932, 8.696], [3.571, 0.845, 5.553], [2.392, 4.998, 7.815], [2.224, 5.596, 12.396], [5.813, 6.885, 9.858], [8.578, 6.608, 12.286], [2.43, 1.911, 6.07], [5.875, 0.865, 12.609], [4.711, 3.147, 10.636], [3.203, 0.63, 10.065], [4.439, 0.126, 7.914], [2.085, 4.63, 11.123], [9.932, 1.533, 7.569], [9.55, 3.882, 11.412], [8.926, 0.878, 11.592], [1.992, 10.332, 12.031], [4.771, 2.489, 9.091], [3.385, 10.015, 11.211], [5.396, 4.588, 10.875], [3.667, 1.329, 8.715], [2.803, 5.981, 10.159], [2.744, 3.464, 5.641], [8.448, 7.494, 6.867], [8.958, 7.611, 13.459], [4.743, 10.229, 12.088], [3.612, 7.319, 6.598], [1.412, 7.878, 12.29], [7.721, 10.218, 6.129], [0.664, 5.128, 5.949], [2.115, 6.365, 8.646], [6.062, 6.389, 8.336], [7.416, 0.545, 12.089], [2.249, 4.91, 6.19], [8.604, 1.15, 8.423], [9.87, 1.815, 5.965], [3.11, 3.4, 10.972], [0.277, 8.951, 10.214], [9.014, 7.094, 10.759], [9.361, 3.34, 5.628], [0.924, 1.578, 5.5], [7.606, 2.42, 8.238], [9.434, 7.773, 8.145], [8.337, 8.736, 5.827], [10.04, 7.613, 9.619], [4.711, 6.505, 7.476], [5.361, 2.184, 11.759], [7.852, 10.403, 7.742], [9.915, 10.209, 12.285], [9.651, 4.77, 6.371], [9.295, 4.494, 7.944], [0.653, 6.485, 9.297], [6.132, 10.405, 5.784], [3.072, 6.178, 5.542], [4.391, 6.788, 12.156], [4.128, 8.732, 6.012], [7.008, 7.414, 7.561], [8.808, 6.131, 6.037], [6.715, 4.896, 8.326], [2.352, 7.602, 7.607], [9.26, 5.089, 12.461], [8.712, 0.802, 5.386], [3.254, 8.468, 10.727], [2.51, 1.845, 7.697], [8.978, 0.836, 9.969], [6.951, 6.326, 12.215], [0.597, 4.079, 10.859], [8.582, 1.629, 24.541], [1.05, 10.082, 16.955], [3.761, 8.46, 19.122], [10.295, 3.078, 18.862], [10.2, 7.155, 18.943], [8.552, 3.38, 22.586], [5.205, 3.537, 19.0], [2.767, 9.262, 17.512], [0.897, 8.615, 24.614], [10.399, 8.628, 21.083], [5.052, 5.09, 21.018], [9.631, 4.542, 16.499], [4.706, 5.118, 23.071], [8.585, 8.622, 24.55], [8.549, 10.369, 22.594], [2.234, 5.04, 20.814], [5.826, 3.371, 22.774], [3.336, 1.622, 24.553], [8.555, 6.88, 22.585], [4.968, 1.653, 20.851], [0.582, 6.874, 22.785], [4.022, 1.832, 18.9], [7.607, 8.728, 20.18], [2.455, 6.722, 18.952], [3.337, 8.613, 24.541], [7.296, 6.871, 24.167], [10.337, 1.62, 21.005], [9.962, 5.126, 23.072], [2.288, 8.783, 20.403], [0.925, 9.849, 15.016], [7.29, 3.375, 24.167], [3.303, 6.851, 22.593], [3.699, 5.166, 19.469], [6.308, 10.27, 20.413], [9.962, 8.621, 23.084], [3.296, 10.374, 22.596], [3.297, 3.362, 22.587], [3.335, 5.109, 24.547], [9.962, 1.623, 23.079], [0.895, 1.624, 24.609], [0.892, 5.123, 24.605], [7.293, 10.373, 24.175], [0.981, 6.916, 20.433], [7.47, 1.649, 20.633], [0.574, 3.373, 22.788], [2.047, 10.369, 24.184], [6.146, 8.619, 24.598], [0.575, 10.37, 22.801], [8.989, 1.45, 19.385], [6.335, 3.384, 20.659], [6.141, 5.122, 24.596], [2.658, 3.514, 18.817], [8.582, 5.13, 24.538], [1.215, 3.296, 20.343], [1.026, 10.309, 20.658], [7.574, 4.773, 20.074], [4.872, 10.273, 18.999], [2.045, 6.865, 24.178], [8.523, 8.616, 18.223], [10.358, 10.403, 18.935], [4.705, 1.623, 23.077], [8.118, 2.428, 17.774], [6.143, 1.628, 24.6], [7.617, 0.066, 18.616], [4.945, 6.796, 18.851], [4.713, 8.617, 23.074], [9.781, 2.612, 16.637], [5.821, 10.372, 22.79], [7.467, 9.255, 16.337], [2.046, 3.369, 24.175], [5.828, 6.867, 22.776], [2.228, 1.353, 20.007], [9.977, 8.811, 16.799], [2.864, 1.938, 14.524], [5.064, 8.625, 20.929], [9.233, 5.223, 18.721], [5.836, 0.928, 14.19], [8.824, 1.238, 15.467], [4.519, 8.861, 15.119], [6.811, 0.866, 16.608], [4.742, 1.602, 17.07], [6.53, 5.142, 16.245], [6.611, 6.821, 20.388], [7.699, 6.836, 18.229], [9.187, 9.537, 14.852], [10.324, 5.104, 20.772], [0.859, 6.477, 15.244], [0.984, 1.585, 16.769]]}, "structure_after_r2SCAN": {"cell_angstrom": [10.5, 10.5, 30.0], "elements": "Si Si Si O Si O Si O O O O Si Si Si Si O O Si O Si Si O O Si O Si O O Si O O Si O Si O Si Si O Si Si Si O O O O O O O O Si O O O O Si O O O O O O O O O O O O O O O O O O Hf Hf O O O O O O O O O Hf O O O O O O O O Hf O O O Hf O Hf O O Hf O Hf Hf Hf O O O Hf O O Hf Hf O O Hf O O Hf Hf O O O Hf Hf O O Hf Hf O Hf O O O O Hf Hf O O Hf O O O Cs O Gd O O Cs Gd O Cs Gd O Gd O Cs O", "tags": "1011110001110111010111011010011010000100011100000101010010010000010101112111121121112221222121112212112211222222221122221121211112112121121212211111111111111111", "positions_angstrom": [[2.733, 6.976, 11.639], [4.583, 10.281, 6.311], [5.563, 6.108, 11.256], [9.262, 2.333, 12.086], [0.592, 9.156, 12.346], [8.352, 3.882, 10.248], [7.96, 3.932, 8.696], [3.571, 0.845, 5.553], [2.392, 4.998, 7.815], [2.21, 5.401, 12.352], [5.754, 6.874, 9.844], [8.489, 6.431, 12.014], [2.43, 1.911, 6.07], [5.682, 0.657, 12.303], [4.654, 3.124, 10.608], [3.007, 0.559, 9.943], [4.439, 0.126, 7.914], [2.021, 4.511, 11.043], [9.932, 1.533, 7.569], [9.494, 3.78, 11.384], [8.796, 0.85, 11.548], [1.915, 10.188, 12.022], [4.771, 2.489, 9.091], [3.16, 9.863, 11.027], [5.33, 4.551, 10.846], [3.667, 1.329, 8.715], [2.752, 5.86, 10.141], [2.744, 3.464, 5.641], [8.448, 7.494, 6.867], [9.006, 7.583, 12.951], [4.641, 10.08, 11.651], [3.612, 7.319, 6.598], [1.585, 7.722, 12.539], [7.721, 10.218, 6.129], [0.664, 5.128, 5.949], [2.115, 6.365, 8.646], [6.062, 6.389, 8.336], [7.24, 0.388, 11.859], [2.249, 4.91, 6.19], [8.604, 1.15, 8.423], [9.87, 1.815, 5.965], [3.044, 3.292, 10.86], [0.091, 8.612, 10.709], [8.779, 6.714, 10.428], [9.361, 3.34, 5.628], [0.924, 1.578, 5.5], [7.606, 2.42, 8.238], [9.434, 7.773, 8.145], [8.337, 8.736, 5.827], [9.977, 7.519, 9.67], [4.711, 6.505, 7.476], [5.261, 2.118, 11.696], [7.852, 10.403, 7.742], [9.722, 10.272, 12.266], [9.651, 4.77, 6.371], [9.295, 4.494, 7.944], [0.646, 6.463, 9.263], [6.132, 10.405, 5.784], [3.072, 6.178, 5.542], [4.328, 6.731, 12.108], [4.128, 8.732, 6.012], [7.008, 7.414, 7.561], [8.808, 6.131, 6.037], [6.715, 4.896, 8.326], [2.352, 7.602, 7.607], [9.216, 5.006, 12.39], [8.712, 0.802, 5.386], [3.043, 8.298, 10.581], [2.51, 1.845, 7.697], [8.999, 0.855, 9.937], [6.866, 6.228, 12.18], [0.536, 3.925, 10.822], [7.809, 1.283, 23.665], [0.465, 9.78, 16.073], [3.122, 8.136, 18.356], [9.728, 2.698, 17.998], [9.53, 6.781, 18.055], [7.779, 3.034, 21.71], [4.512, 3.192, 18.19], [2.104, 9.009, 16.792], [0.124, 8.269, 23.738], [9.699, 8.311, 20.192], [4.33, 4.737, 20.168], [8.958, 4.176, 15.638], [3.933, 4.771, 22.194], [7.812, 8.275, 23.674], [7.776, 10.022, 21.718], [1.524, 4.744, 19.976], [5.053, 3.025, 21.898], [2.563, 1.276, 23.676], [7.782, 6.533, 21.709], [4.283, 1.292, 20.018], [-0.191, 6.528, 21.909], [3.314, 1.522, 18.14], [6.927, 8.353, 19.34], [1.774, 6.417, 18.124], [2.565, 8.266, 23.665], [6.523, 6.524, 23.291], [9.655, 1.283, 20.171], [9.189, 4.779, 22.196], [1.608, 8.429, 19.581], [0.513, 9.224, 14.074], [6.518, 3.029, 23.291], [2.53, 6.505, 21.716], [2.996, 4.841, 18.654], [5.69, 9.929, 19.614], [9.189, 8.274, 22.207], [2.524, 10.028, 21.72], [2.524, 3.016, 21.711], [2.563, 4.762, 23.671], [9.19, 1.277, 22.203], [0.122, 1.277, 23.733], [0.12, 4.777, 23.728], [6.52, 10.026, 23.299], [0.278, 6.596, 19.578], [6.78, 1.31, 19.764], [-0.199, 3.027, 21.912], [1.274, 10.023, 23.308], [5.374, 8.272, 23.722], [-0.198, 10.024, 21.925], [8.376, 1.119, 18.571], [5.639, 3.02, 19.847], [5.368, 4.776, 23.72], [1.977, 3.19, 18.025], [7.81, 4.783, 23.661], [0.546, 2.98, 19.561], [0.394, 9.978, 19.836], [6.861, 4.405, 19.262], [4.36, 9.928, 18.113], [1.272, 6.519, 23.301], [7.889, 8.217, 17.418], [9.894, 10.194, 18.046], [3.932, 1.276, 22.2], [7.48, 2.16, 17.048], [5.37, 1.282, 23.724], [7.128, -0.313, 17.873], [4.242, 6.452, 18.003], [3.941, 8.27, 22.198], [9.206, 2.297, 15.899], [5.048, 10.026, 21.914], [6.82, 8.879, 15.675], [1.273, 3.023, 23.299], [5.055, 6.521, 21.9], [1.58, 1.056, 19.265], [9.366, 8.589, 16.019], [2.549, 1.968, 13.954], [4.358, 8.307, 20.078], [8.518, 4.805, 17.868], [5.514, 0.569, 13.849], [8.21, 0.944, 14.863], [4.046, 8.486, 14.657], [6.071, 0.586, 16.02], [3.959, 1.308, 16.308], [5.735, 4.643, 15.563], [5.935, 6.454, 19.567], [7.022, 6.462, 17.376], [8.437, 9.356, 14.189], [9.618, 4.75, 19.909], [0.458, 6.158, 15.005], [0.425, 1.232, 15.744]]}, "run_times": ["melt and quench of 2 cells with the learned potential PET-MAD, 64 runs (160 atoms): 2,176 to 5,678 s each on 4 vCPUs (AMD EPYC, Intel Xeon).", "r²SCAN relaxation in VASP, 126 runs (160 atoms): 1,190 to 7,216 s each on 16 vCPUs (AMD EPYC, Intel Xeon).", "HSE06 single point in VASP, 4 runs (160 atoms): 1,273 to 1,780 s each on 16 vCPUs (AMD EPYC, Intel Xeon)."]}